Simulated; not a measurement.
{"formula": "Ni2PdF8", "space_group": "C2/m", "property": "effective masses", "method": {"name": "r²SCAN+U without spin–orbit coupling or phonons, as the bare bands' conductivity masses, averaged over each edge's carriers at 300 K", "program": "The DFT code and BoltzTraP2 26.3.1"}, "notes": ["A carrier's mass is the harmonic mean over directions.", "The distance to the next band is the least at one k-point, among the states within 0.1 eV of the edge.", "The moments are held in their order, which a real crystal may have lost at 300 K. Another order, even of nearly the same energy, can halve or double a heavy mass.", "These masses can depend strongly on the U, and with the same U two codes differed by a quarter in one of our tests. Real carriers in such a crystal may hop as small polarons, which are left out.", "The remaining notes are on the crystal's structure and ground state.", "In our tests on five chlorides and bromides, the gap in r²SCAN with a U was up to 1.5 eV too narrow. We have tested no fluoride, whose gap may be several eV too narrow.", "r²SCAN+U can choose the wrong magnetic order, or give one to a crystal that really has none."], "caution": "Some of these results are doubtful; see the notes after them.", "values": {"electron_mass_mₑ": 5.4, "electron_masses_by_direction_mₑ": {"at 2° from a": 3.7, "along b": 4.0, "at 2° from the normal to the ab plane": 31}, "electron_density_of_states_mass_mₑ": 9.7, "effective_density_of_conduction_states_at_300_K_per_cm3": 7.6e+20, "distance_to_the_next_conduction_band_of_its_spin_eV": 0.02, "hole_mass_mₑ": 9.4, "hole_masses_by_direction_mₑ": {"along b": 6.0, "at 16° from the normal to the bc plane": 11, "at 16° from c": 17}, "hole_density_of_states_mass_mₑ": 10, "effective_density_of_valence_states_at_300_K_per_cm3": 8.4e+20, "distance_to_the_next_valence_band_of_its_spin_eV": 0.01}, "structure": {"cell": {"a": 9.162, "b": 6.687, "c": 4.16, "beta": 91.95}, "sites": [["Ni", "4i", 0.3825, 0, 0.2304], ["Pd", "2a", 0, 0, 0], ["F", "4i", 0.1711, 0, 0.2784], ["F", "4i", 0.402, 0, 0.7376], ["F", "8j", 0.1042, 0.2025, 0.7701]], "relaxed_in": "r²SCAN+U (U = 2.4 eV on Ni)", "starting_structure": "a calculated one from the Alexandria database"}, "ground_state": {"method": "r²SCAN+U", "program": "dft", "energy_above_hull_meV_per_atom": 69, "magnetic_order": "antiferromagnetic"}, "notes_on_the_results": {"notes": ["The magnetic cell is twice as large as the crystal's primitive cell. That folds the bands, so the next band can be the same one, brought from another wavevector."], "on_the_method": {"known_error": "We have no test on magnets or on bands as narrow as its electrons' and holes', whose masses depend strongly on the functional and the U, and whose real carriers often hop as small polarons."}}, "run_times": {"this_property": ["r²SCAN+U single point with band energies, 6 runs (22 atoms, 144 k-points, spin-polarised): from 18 s (bands at 1 k-point) to 59 s (bands at 320 k-points) on 16 vCPUs (AMD EPYC), summing to 3.9 min.", "BoltzTraP2, band interpolation and Boltzmann transport (22 atoms, 24 bands, 363 irreducible k-points): 13 s on 4 vCPUs (AMD EPYC).", "Together these used 63 vCPU-minutes."]}}